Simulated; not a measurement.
{"formula": "Cu3FeS4", "space_group": "I-42m", "property": "magnetic ground state among collinear orders", "method": {"name": "r²SCAN", "program": "dft", "known_error": "On metals of V to Ni other than oxides and halides in our tests, it told rightly whether a magnet has a net moment or is an antiferromagnet in 82 of 96, made strong magnets' net moments 14% too large on average, and gave moments to 13 of 22 that have no magnetic order."}, "notes": ["The moments are spins alone, and a site's is that within a sphere whose radius is about 0.4 of its atom's shortest bond.", "A label such as Cu1 counts that element's sites, in the structure's order.", "The polarisation is averaged over about 0.1 eV.", "Moments that are too large can reverse the polarisation's sign, as they do in iron.", "In our tests r²SCAN made most magnetic metals' net moments too large, a few by over half. A weak moment can be several times too large, and even a large one may not be real.", "Without a U, r²SCAN can turn an insulating sulfide or selenide with moments into a metal, as r²SCAN did GaV₄S₈ in our tests, though most such metals had no gap in HSE06 either."], "caution": "Some of these results are doubtful; see the notes after them.", "structure": {"cell": {"a": 5.217, "c": 10.362}, "sites": [["Cu", "2a", 0, 0, 0], ["Cu", "4d", 0, 0.5, 0.25], ["Fe", "2b", 0, 0, 0.5], ["S", "8i", 0.2477, 0.2477, 0.3758]], "relaxed_in": "r²SCAN", "starting_structure": "a calculated one from the Materials Project"}, "values": {"magnetic_order": "ferromagnetic", "kind_of_order_is_decided_in_this_method": true, "net_moment_μB_per_formula_unit": 3.03, "magnetisation_T": 0.25, "site_moments_μB": {"Cu1": -0.15, "Cu2": -0.15, "Fe": 3.27}, "spin_polarisation_at_fermi_level_percent": 79, "list_of_orders": [{"order": "parallel spins", "energy_meV_per_magnetic_atom": 0}, {"order": "spins opposed in none of the Fe–Fe pairs at 5.22 Å and half at 6.36 Å", "energy_meV_per_magnetic_atom": 72}, {"order": "spins opposed in all of the Fe–Fe pairs at 5.22 Å and half at 6.36 Å", "energy_meV_per_magnetic_atom": 114}, {"order": "spins opposed in none of the Fe–Fe pairs at 5.22 Å and all at 6.36 Å", "energy_meV_per_magnetic_atom": 116}]}, "ground_state": {"method": "r²SCAN", "program": "dft", "energy_above_hull_meV_per_atom": 5}, "notes_on_the_results": {"notes": ["By their coarse meshes of k-points, the list's energies can be several meV off.", "This is the lowest state found from eight collinear starts. The list's distances and energies, per Fe, are from rougher runs with fewer k-points, on the structure relaxed from parallel spins. With the two compared states relaxed and with the full k-points, the best other state of short period lies 113 meV per Fe higher. An order that turns over less often, as with two layers up and two down, lies closer to parallel spins, at +72 meV per Fe in the rougher runs, but isn't counted as the best other state. The list leaves out further states, from +128 up.", "The minority spin has a gap of 0.49 eV, with the Fermi level within 0.05 eV of its lower edge."]}}